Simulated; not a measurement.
{"formula": "CdSnAs2", "space_group": "I-42d", "property": "point defect", "of": {"defect": "Al on Sn's site"}, "method": {"name": "r²SCAN+rVV10 supercell at one k-point, searched from several starting structures in PBEsol, corrected for its size, and set against HSE06's band edges, with the energies of the states that are stable or nearly so from a larger supercell of 96 atoms", "program": "VASP 6.6.1, with our DFT code for the band edges and the permittivity, and pydefect 0.10.1 for the correction", "known_error": "Twenty-four acceptors' levels were 0.26 eV from measured ones on average, and mostly too deep; formation energies were 0.5 eV off for Schottky and Frenkel pairs, nearly all in halides, and a like calculation of neutral oxygen vacancies was 0.8 eV off; those tests had no larger supercell and no host whose gap r²SCAN closes."}, "notes": ["Charges from +1 to −1 were calculated, in a supercell of 48 atoms whose images lie 11.4 Å apart. There, at one mean-value k-point, away from Γ, VASP relaxed ten defect structures with PBEsol, and then, with r²SCAN+rVV10, the best at each charge that the defect held. A relaxation stops, often at its first step in the second functional, once it is predicted to gain under 4 meV more in the first or 8 meV in the second, and that gain is counted. One that runs out of steps may have up to 50 meV left. The size correction (after Kumagai and Oba) uses a static permittivity of 15.5 to 17.0 by axis, from our DFT code's perturbation theory with r²SCAN. That functional gives this crystal next to no gap, so the permittivity is a rough one, from a coarse k-mesh that avoids the points of high symmetry.", "The values leave out spin–orbit coupling."], "caution": "Some of these results are doubtful; see the notes after them.", "structure": {"cell": {"a": 6.116, "c": 11.964}, "sites": [["Cd", "4a", 0, 0, 0], ["Sn", "4b", 0, 0, 0.5], ["As", "8d", 0.2541, 0.25, 0.125]], "relaxed_in": "r²SCAN+rVV10", "starting_structure": "a calculated one from the Materials Project"}, "values": {"host_band_gap_eV": 0.27, "stable_charges": [0, -1], "transition_levels": [{"charges": "0/-1", "above_valence_band_eV": 0.02, "below_conduction_band_eV": 0.25, "kind": "shallow acceptor"}], "formation_energy_with_fermi_level_at_valence_band_top_eV": {"+1": 1.33, "0": 0.53, "-1": 0.55}, "formation_energy_with_fermi_level_in_mid_gap_eV": 0.41, "growth_for_these_energies": {"favours_the_defect": "most", "chemical_potentials_from_elements_at_0_K_eV": {"Al": -1.09, "Sn": -0.31}, "in_equilibrium_with": ["solid AlAs from the Materials Project", "solid CdAs from the Materials Project"]}}, "ground_state": {"method": "r²SCAN+rVV10", "program": "our DFT code", "energy_above_hull_meV_per_atom": 0, "magnetic_order": "none"}, "notes_on_the_results": {"notes": ["Aligned by the mean electrostatic potential, HSE06's valence-band top lies 0.14 eV below r²SCAN+rVV10's, and its conduction-band bottom 0.11 eV above r²SCAN+rVV10's, whose gap is 0.02 eV with the supercell's settings. Since its bands meet or nearly do, r²SCAN+rVV10's edges needn't be the same states as HSE06's, so whatever rests on them is rough. Unless it is said below, a deep level stays put while those edges move, so its depth changes by that edge's shift.", "With r²SCAN+rVV10, VASP also relaxed the states that are stable or nearly so in a larger supercell, of 96 atoms whose images lie 14.3 Å apart, and corrected them likewise. That changed their energies by −0.01 eV at −1. The results include those changes, while the structures and any other state's energy are the first cell's. Counting from the valence-band top, the first cell alone gave (0/−1) shallow, about 0.02 eV from the valence-band top by a hydrogen-like model.", "The level (0/−1) is shallow: no deeper state of its hole was found by a search that began in PBEsol, and a hydrogen-like model with a calculated band mass of 0.38 free-electron masses binds it by roughly 0.02 eV. No positive state was found to be stable in the gap (though the crossing (+1/−1) lies only 0.39 eV inside the valence band).", "At a charge of −1, it has 4 As at 2.46 Å, where Sn had 4 As at 2.61 Å.", "At a charge of +1 it or the atoms near it can rearrange, but the best such structure that was found misses being stable by 0.80 eV where it comes nearest: it has 4 As at 2.39 to 2.48 Å, where Sn had 4 As at 2.61 Å, and lies 0.4 Å off the site, and 2 As atoms have moved 0.8 to 0.9 Å off their sites, and two As have formed a bond of 2.62 Å.", "With so narrow a gap in r²SCAN the bands are far from parabolic, so the band mass is rough, and so is a shallow level's depth. Only the nearest neighbours are listed, so longer bonds may be left out.", "The remaining notes are on the crystal's structure and ground state.", "The ground state's bands, in r²SCAN+rVV10, touch or overlap only slightly, and that functional can close a real gap."]}, "run_times": {"this_property": ["Our DFT code, r²SCAN single point, 2 runs (8 atoms): 5 s (75 k-points) and 12 s (432 k-points) on 4 vCPUs (AMD EPYC).", "Our DFT code, r²SCAN single point with band energies, 2 runs (8 atoms, 200 k-points): 11 s (bands at 112 k-points) and 23 s (bands at 301 k-points) on 16 vCPUs (Intel Xeon).", "Our DFT code, r²SCAN single point with band energies, 3 runs (8 atoms): from 7 s (75 k-points, bands at 4 k-points) to 15 s (200 k-points, bands at 15 k-points) on 4 vCPUs (AMD EPYC), summing to 31 s.", "Our DFT code, HSE06 single point (8 atoms, 75 k-points): 20 s on 16 vCPUs (AMD EPYC).", "Our DFT code, HSE06 single point with band energies, 3 runs (8 atoms, 75 k-points, bands at 3 k-points): 41 to 86 s each on 16 vCPUs, summing to 3.5 min.", "Our DFT code, r²SCAN DFPT permittivity and Born charges with their ground state (8 atoms, 32 k-points): 4.8 min on 4 vCPUs (AMD EPYC).", "Our DFT code, r²SCAN DFPT Γ-point phonons with their ground state (8 atoms, 32 k-points): 13 min on 4 vCPUs (AMD EPYC).", "pydefect, finite-size charge corrections, 10 runs: 2 to 3 s each on 4 vCPUs (AMD EPYC), summing to 23 s.", "Its runs, timed or not, include those on the perfect crystal, and any on an element, but not those behind its hull of competing phases."]}}